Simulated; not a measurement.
{"formula": "KF·2H2O", "space_group": "Pmc2_1", "property": "point defect", "of": {"defect": "H vacancy", "site": ["H", "2b", 0.5, 0.2739, 0.7106]}, "method": {"name": "r²SCAN+rVV10 supercell at one k-point, searched from several starting structures in PBEsol, corrected for its size, and set against HSE06's band edges", "program": "VASP 6.6.1, with our DFT code for the band edges and the permittivity, and pydefect 0.10.1 for the correction"}, "notes": ["Charges from +1 to −1 were calculated, in a supercell of 64 atoms whose images lie 9.6 Å apart. There, at one mean-value k-point, away from Γ, VASP relaxed nine defect structures with PBEsol, and then, with r²SCAN+rVV10, the best at each charge that the defect held. A relaxation stops, often at its first step in the second functional, once it is predicted to gain under 4 meV more in the first or 8 meV in the second, and that gain is counted. One that runs out of steps may have up to 50 meV left. The size correction (after Kumagai and Oba) uses a static permittivity of 3.7 to 4.6 by axis. Of three sites it is on the one that is lowest at a charge of −1, by 0.02 and 0.29 eV in PBEsol. Its other charges were started only there, and on another site its levels may differ.", "The remaining notes are on the crystal's structure and ground state.", "The gap in r²SCAN+rVV10 is typically 20 to 30% too narrow, by our tests."], "caution": "Some of these results are doubtful; see the notes after them.", "values": {"host_band_gap_eV": 7.27, "stable_charges": [0, -1], "transition_levels": [{"charges": "0/-1", "above_valence_band_eV": 3.38, "below_conduction_band_eV": 3.89}], "formation_energy_with_fermi_level_at_valence_band_top_eV": {"0": 2.12, "-1": 5.51}, "formation_energy_with_fermi_level_in_mid_gap_eV": 1.87, "growth_for_these_energies": {"favours_the_defect": "most", "chemical_potentials_from_elements_at_0_K_eV": {"H": -1.07}, "in_equilibrium_with": ["O₂ gas at 1000 K and 1 bar", "solid KF from the Materials Project"]}, "opposite_growth": {"chemical_potentials_from_elements_at_0_K_eV": {"H": -0.71}, "in_equilibrium_with": ["H₂ gas at 1000 K and 1 bar"], "adds_to_formation_energy_eV": 0.36}, "unpaired_electrons": {"0": 1, "-1": 0}, "capture_of_a_carrier": {"charge_before": 0, "captures": "electron", "zero_phonon_line_eV": 3.89, "relaxation_energy_eV": 1.71, "mean_phonon_energy_meV": 103, "huang_rhys_factor": null, "classical_barrier_to_nonradiative_capture_eV": 0.69, "emission_peak_if_radiative_eV": 2.18, "emission_width_at_300_K_eV": 1.01}}, "structure": {"cell": {"a": 4.054, "b": 5.099, "c": 8.654}, "sites": [["K", "2a", 0, 0.1093, 0], ["O", "2a", 0, 0.3009, 0.2903], ["O", "2b", 0.5, 0.2068, 0.6048], ["H", "2b", 0.5, 0.2739, 0.7106], ["H", "2b", 0.5, 0.3621, 0.5386], ["H", "4c", 0.1906, 0.4054, 0.3228], ["F", "2b", 0.5, 0.4028, 0.893]], "relaxed_in": "r²SCAN+rVV10", "starting_structure": "a calculated one from the Materials Project"}, "ground_state": {"method": "r²SCAN+rVV10", "program": "our DFT code", "energy_above_hull_meV_per_atom": 0, "magnetic_order": "none"}, "notes_on_the_results": {"notes": ["Aligned by the mean electrostatic potential, HSE06's valence-band top lies 0.94 eV below r²SCAN+rVV10's, and its conduction-band bottom 0.50 eV above r²SCAN+rVV10's, whose gap is 5.83 eV with the supercell's settings. Unless it is said below, a deep level stays put while those edges move, so its depth changes by that edge's shift.", "At a charge of −1, one H atom nearby moves 1.4 Å, into the empty site (so that the vacancy is then on that atom's site), and then has 1 O at 0.97 Å. At a charge of 0, with one unpaired electron and 95% of the atoms' spin on one O, one H atom nearby moves 1.6 Å, into the empty site (so that the vacancy is then on that atom's site), and then has 1 O at 1.00 Å.", "At a charge of 0 the defect can capture an electron from the conduction-band bottom, which frees 3.89 eV. The atoms then move, by 7.0 amu^½ Å in mass-weighted distance, and give 1.71 eV to phonons, so the emission peaks at 2.18 eV. Of that relaxation, 0.65 eV is the correction for the cell's size, mostly for the ions' polarisation beyond it. The motion and its forces are only those within the cell. By the forces that set off that motion, the phonons' mean energy is 103 meV, and so the Huang–Rhys factor is 17. That makes the band 0.99 eV wide at half its height in the cold, and 1.01 eV at 300 K. The two states' parabolas cross 0.69 eV up, which is the classical barrier to capture without light. Any error in HSE06's gap passes into these energies. Stiff modes rule the phonons' mean energy, and far softer ones the atoms' motion, so that Huang–Rhys factor can't be trusted. In our tests in GaN, this method's emission peaks were 0.15 to 0.9 eV too low.", "F₂, H₂ and O₂ are taken as no richer than at 1000 K and 1 bar, and all else is at 0 K. With the Fermi level less than 1.77 eV below the conduction-band bottom its energy is below zero, so it would form until it had pushed the Fermi level back.", "At a charge of −1 and 0 the vacancy has moved from the site that is named to a neighbouring one, which may be of another kind. Only the nearest neighbours are listed, so longer bonds may be left out. HSE06 often makes so wide a gap too narrow, by a few tenths of an eV or, in the widest, by over 2 eV, so levels may lie further from one edge or both than is given, and one just inside the true gap may be missed. The edges' error also passes into the formation energies of charged states, and of those with a shallow or localised carrier."], "on_the_method": {"known_error": "This sort of defect wasn't checked systematically, but donors' levels deeper than 0.1 eV were 0.4 eV from measured ones on average, and anion vacancies' 0.6 eV; formation energies were 0.5 eV off for Schottky and Frenkel pairs, nearly all in halides, and a like calculation of neutral oxygen vacancies was 0.8 eV off."}}, "run_times": {"this_property": ["Our DFT code, r²SCAN single point, 2 runs (16 atoms): 8 s (48 k-points) and 15 s (210 k-points) on 4 vCPUs (AMD EPYC).", "Our DFT code, r²SCAN single point with band energies (16 atoms, 48 k-points, bands at 85 k-points): 7 s on 16 vCPUs (AMD EPYC).", "Our DFT code, r²SCAN single point with band energies, 2 runs (16 atoms, 48 k-points): 8 s (bands at 8 k-points) and 10 s (bands at 16 k-points) on 4 vCPUs (AMD EPYC).", "Our DFT code, HSE06 single point (16 atoms, 32 k-points): 20 s on 16 vCPUs (Intel Xeon).", "Our DFT code, r²SCAN single point with band energies (16 atoms, 108 k-points, bands at 4 k-points): 14 s on 4 vCPUs (Intel Xeon).", "Our DFT code, r²SCAN DFPT Γ-point phonons, permittivity and Born charges with their ground state (16 atoms, 48 k-points, further k-points of its own for the field's response): 39 s on 4 vCPUs (AMD EPYC 9R45).", "pydefect, finite-size charge corrections, 10 runs: 2 to 6 s each on 4 vCPUs, summing to 26 s.", "Its runs, timed or not, include those on the perfect crystal, and any on an element, but not those behind its hull of competing phases."]}}